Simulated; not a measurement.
{"formula": "Ba2TeSe2", "space_group": "I4/mmm", "property": "effective masses", "method": {"name": "r²SCAN+rVV10 without spin–orbit coupling or phonons, as the bare bands' conductivity masses, averaged over each edge's carriers at 300 K", "program": "The DFT code and BoltzTraP2 26.3.1", "known_error": "In our tests against HSE06 with spin–orbit coupling, r²SCAN's mean masses were 8% off for the electrons of 12 semiconductors and 13% off for the holes of nine, which were mostly too light."}, "notes": ["A carrier's mass is the harmonic mean over directions.", "The distance to the next band is the least at one k-point, among the states within 0.1 eV of the edge.", "Spin–orbit coupling on its heavy atoms can change the masses markedly.", "Coordinates of k are in the reciprocal axes of the conventional cell.", "The remaining notes are on the crystal's structure and ground state.", "The gap in r²SCAN+rVV10 is typically 20 to 30% too narrow, by our tests."], "caution": "Some of these results are doubtful; see the notes after them.", "values": {"electron_mass_mₑ": 0.43, "electron_masses_by_direction_mₑ": {"in the ab plane": 1.2, "along c": 0.19}, "electron_density_of_states_mass_mₑ": 0.78, "effective_density_of_conduction_states_at_300_K_per_cm3": 1.7e+19, "conduction_bottom_at": "zone-boundary point k = (0, 0, 1)", "distance_to_the_next_conduction_band_eV": 0.0, "hole_mass_mₑ": 0.69, "hole_masses_by_direction_mₑ": {"in the ab plane": 0.52, "along c": 2.1}, "hole_density_of_states_mass_mₑ": 2.8, "effective_density_of_valence_states_at_300_K_per_cm3": 1.2e+20, "valence_top_at": "near k = (0.4, 0, 0)", "distance_to_the_next_valence_band_eV": 0.0}, "structure": {"cell": {"a": 4.527, "c": 16.624}, "sites": [["Ba", "4e", 0, 0, 0.3676], ["Te", "2a", 0, 0, 0], ["Se", "4e", 0, 0, 0.1709]], "relaxed_in": "r²SCAN+rVV10", "starting_structure": "a calculated one from the Alexandria database"}, "ground_state": {"method": "r²SCAN+rVV10", "program": "dft", "energy_above_hull_meV_per_atom": 30, "magnetic_order": "none"}, "notes_on_the_results": {"notes": ["With spin–orbit coupling the valence top is at Γ, so the holes' masses may differ from these."]}, "run_times": {"this_property": ["r²SCAN+rVV10 single point with band energies, 2 runs (5 atoms, 75 k-points): 6 s (bands at 1 k-point) and 10 s (bands at 48 k-points) on 4 vCPUs (AMD EPYC).", "r²SCAN+rVV10 single point with band energies, 5 runs (5 atoms, 75 k-points): from 6 s (bands at 249 k-points) to 11 s (bands at 320 k-points) on 16 vCPUs (AMD EPYC), summing to 41 s.", "BoltzTraP2, band interpolation and Boltzmann transport (5 atoms, 4 bands, 728 irreducible k-points): 25 s on 4 vCPUs (AMD EPYC).", "Together these used 14 vCPU-minutes."]}}